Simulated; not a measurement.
{"formula": "LaCrPuO6", "space_group": "P-31c", "property": "band gap", "method": {"name": "HSE06, without phonons or spin–orbit coupling", "program": "dft", "known_error": "We have no test on such magnets, and in our tests on four magnetic dioxides of actinides HSE06 missed the measured gap by 0.3 eV on average."}, "notes": ["The least direct gap is taken within one spin.", "HSE06 can hold up moments and open a false gap in a compound that is really a metal, as many with one d electron or a mixed valence are.", "Spin–orbit coupling, which is left out, splits a partly filled f shell, and may change this gap markedly.", "The remaining notes are on the crystal's structure and ground state.", "A partly filled 5f shell has several states in r²SCAN, and a calculation can end in one that is up to 0.1 eV per atom above the lowest, with another gap and another ranking of the magnetic orders.", "r²SCAN puts the filled 5f levels of plutonium too high and the empty ones too low, so the real gap may be much wider than r²SCAN's, as it was by 1.5 to 2 eV in our tests of three dioxides.", "r²SCAN can choose the wrong magnetic order, or give one to a crystal that really has none."], "caution": "Some of these results are doubtful; see the notes after them.", "structure": {"cell": {"a": 5.299, "c": 10.473}, "sites": [["La", "2b", 0, 0, 0], ["Cr", "2c", "1/3", "2/3", 0.25], ["Pu", "2d", "2/3", "1/3", 0.25], ["O", "12i", 0.0162, 0.3704, 0.1446]], "relaxed_in": "r²SCAN", "starting_structure": "a calculated one from the Alexandria database"}, "values": {"band_gap_eV": 1.87, "gap_type": "indirect", "valence_top_at": "Γ", "conduction_bottom_at": "M", "least_direct_gap_eV": 2.0, "least_direct_gap_at": "Γ", "band_gap_with_spin_orbit_eV": null}, "ground_state": {"method": "r²SCAN", "program": "dft", "energy_above_hull_meV_per_atom": 152, "band_gap_eV": 0.49, "band_gap_with_spin_orbit_eV": 0.36, "magnetic_order": "ferromagnetic", "kind_of_order_is_decided_in_this_method": false}, "notes_on_the_results": {"notes": ["Both edges belong to the majority spin.", "HSE06's state is the lower of two that were found with the d or f orbitals filled differently, by 3 meV per atom.", "HSE06 with spin–orbit coupling isn't set up here for magnets. The change that the coupling makes in r²SCAN would leave a gap of 1.74 eV, but what it does to this partly filled shell there needn't hold in HSE06.", "The remaining notes are on the crystal's structure and ground state.", "The ground state's moments on plutonium are the spins alone, without the orbital moments that spin–orbit coupling brings. The real moments on plutonium, and their order, may be quite different, or they may vanish.", "The magnetic order is undecided, since the lowest states are too close to rank with confidence.", "The gap depends on the order: in r²SCAN and on the same k-points, another state, with opposed spins and no net moment, has a gap that is 0.06 eV wider.", "A run with spin–orbit coupling can settle in several states, so it was started both afresh and from the saved density of a run without the coupling. The start from the density gives the values with the coupling, since it ended 47 meV per Pu atom below the fresh start, which had no gap, or one under 0.05 eV. A further start, from very small moments on Pu, ended no lower. These starts can't rule out a still lower state. Each run that read the density was on the DFT code, and its time includes a repeat of the run that saved it."]}, "run_times": {"this_property": ["HSE06 single point with band energies, 2 runs (18 atoms, 32 k-points, bands at 1 k-point, spin-polarised): 2.3 to 5.7 min each on 16 vCPUs (Intel Xeon).", "PBEsol+U single point, 2 runs (18 atoms, 12 k-points, spin-polarised): 22 to 25 s each on 4 vCPUs (Intel Xeon).", "PBEsol+U search for the lowest filling of the orbitals (18 atoms, 12 k-points, spin-polarised, light settings): 6.6 min on 4 vCPUs (Intel Xeon).", "Together these used 2.6 vCPU-hours."]}}